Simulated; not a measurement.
{"formula": "CsTb2Ag3Se5", "space_group": "Cmcm", "property": "orbital make-up of the electronic states", "method": {"name": "r²SCAN+rVV10, with Löwdin's projections of the states", "program": "our DFT code", "known_error": "In our tests on 61 crystals, our DFT code and VASP agreed within 0.05 eV on a centre and 1 point on a share nine times in ten, but another choice of orbitals often changes a share by 10 to 60% of itself, and typically moves a centre by 0.1 eV, or by 0.3 for an early metal's d and 0.7 for a metal's p."}, "notes": ["Our DFT code projects the states on free atoms' orbitals, made orthogonal by Löwdin's method, and our own script averages over energy, so counts and shares are approximate.", "A shell's centre is the mean energy of the middle 80% of its filled states, over all its element's atoms, and its marks are the means around their 10% and 90% points. Its count includes its share of the bonds, so a formally empty shell has one too.", "Energies are from the valence-band top, and states are counted down to −12 eV, or −17 for Cs 5p, Tb 5d and Se 4p. A shell may have gaps between its marks, so its centre is a mean and needn't be a level. Weight in a distant band can pull a mark far out, and the centre too.", "The shares of the highest filled and the lowest empty state are means over any states that are degenerate with them. Those within 0.3 eV can differ, since a flatter band nearby can outweigh that state.", "The empty d shell of Cs isn't projected on, so the other atoms' shares take in part of that weight.", "The d shell of Tb is wide enough to take in part of the neighbours' states, so its weight in the filled states can be too high.", "These states are calculated without spin–orbit coupling, which would split Cs 5p and Se 4p.", "The remaining notes are on the crystal's structure and ground state.", "Tb is calculated as trivalent, with its 4f electrons held in the core, so their moment and levels are left out. Its PAW file is pslibrary's, regenerated with an added f projector that was set by agreement with VASP.", "r²SCAN+rVV10 puts Cu's and Ag's filled d levels too high, so such a compound's gap is typically 0.6 to 1.1 eV too narrow, and can close."], "caution": "Some of these results are doubtful; see the notes after them.", "structure": {"cell": {"a": 4.266, "b": 15.398, "c": 17.423}, "sites": [["Cs", "4c", 0, 0.0605, 0.25], ["Ag", "4c", 0, 0.3434, 0.25], ["Ag", "8f", 0, 0.4178, 0.5405], ["Tb", "8f", 0, 0.1932, 0.5954], ["Se", "4c", 0, 0.7458, 0.25], ["Se", "8f", 0, 0.1807, 0.0698], ["Se", "8f", 0, 0.4316, 0.1168]], "relaxed_in": "r²SCAN+rVV10", "starting_structure": "a measured one from the Crystallography Open Database"}, "values": {"filled_shells": {"Cs 5p": {"electrons_per_atom": 6.0, "centre_eV": -8.33, "lower_mark_eV": -8.6, "upper_mark_eV": -7.9}, "Ag 4d": {"electrons_per_atom": 9.8, "centre_eV": -3.84, "lower_mark_eV": -4.8, "upper_mark_eV": -1.9}, "Tb 5d": {"electrons_per_atom": 1.9, "centre_eV": null, "lower_mark_eV": null, "upper_mark_eV": -1.3}, "Se 4p": {"electrons_per_atom": 4.8, "centre_eV": -2.59, "lower_mark_eV": -4.8, "upper_mark_eV": -0.8}}, "shares_within_0.3_eV_of_the_valence_band_top_percent": {"Se 4p": 75, "Ag 4d": 19, "Tb 5d": 3, "the rest": 3}, "shares_within_0.3_eV_of_the_conduction_band_bottom_percent": {"Se 4p": 12, "Tb 5d": 7, "Ag 4d": 1, "the rest": 81}, "shares_of_the_highest_filled_state_percent": {"Se 4p": 79, "Ag 4d": 18, "Tb 5d": 1, "the rest": 2}, "shares_of_the_lowest_empty_state_percent": {"Se 4p": 7, "Tb 5d": 3, "Ag 4d": 1, "the rest": 88}}, "ground_state": {"method": "r²SCAN+rVV10", "program": "our DFT code", "energy_above_hull_meV_per_atom": 0, "magnetic_order_without_4f_moments": "none"}, "notes_on_the_results": {"notes": ["Part of Tb 5d lies far down, among the s bands, which pull its lower mark down to −11.1 eV, and can pull its centre too, which comes out at −3.45 eV, so neither is given as a value.", "The highest energy at which Cs 5p holds most of the states is −8.05 eV, and the next band begins 2.70 eV above that.", "The rest of the states lies in shells that aren't named, such as most elements' outer s, or in no orbital, as between the atoms. At the conduction-band bottom it is so large that the named shells are a poor description. Most metals' empty p shells aren't projected on, so their neighbours' counts and shares take in part of that weight."]}, "run_times": {"this_property": ["Our DFT code, r²SCAN+rVV10 single point with density of states (22 atoms, 108 k-points, 784-point k-mesh for the density of states): 1.8 min on 16 vCPUs (AMD EPYC)."]}}